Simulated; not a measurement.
{"material": "Pd(001) on Sr₂TiO₄(001) (K₂NiF₄ structure)", "family": "metal films on oxides and halides", "design": {"metal": "Pd(001)", "substrate": "Sr2TiO4(001)"}, "interface": "Pd(001) on Sr₂TiO₄(001) (K₂NiF₄ structure)", "metal_structure": "fcc", "model": "A clean film on a clean face, at 0 K. It is strained to a common cell with at least six of its atoms to a layer, and never to a smaller one or a multiple of that, even where the two lattices match, so it usually meets the face at many different sites. The work of adhesion is the work to part them, or twice the metal's surface energy if that is less. The contact angle follows from it by the Young–Dupré equation.", "method": "r²SCAN+rVV10 with PAW at 450 eV, in the DFT code. The learned potential PET-MAD searched for the face's reconstruction and the film's placing, and DFT relaxed the lowest that it found, with the ceramic's lower half held and the film's outer layers rigid. There is no dipole correction. Each material's crystal and surface energy, and an insulator's band edges, were calculated once beforehand, and aren't among this design's timed runs.", "check_against_measurements": {"summary": "The work of adhesion was compared with published wetting, mostly read at second hand (Harding 1970, Ogino 1973, Li 1992, Gladkikh 2015, and others). Nearly all is of liquid drops, whose works were divided by 0.78, the median ratio of the liquids' measured tensions to the calculated surface energies. On 46 pairs, changes were 0.73 J/m² off, against 0.84 for predicting none, but changes of substrate alone were no better than predicting none, and Fe, Co and Ni on silica came out about 1 J/m² too low. So the least change is supported only for a change of metal. A single contact angle, fitted to all pairs, does better, at 0.60. Pairs that reacted in the laboratory were left out, though some are allowed here, such as Ti on MgO. The angle was not scored, and the height and the barrier are unchecked. Three pairs that were found later, on Y₂O₃ and BaTiO₃, were missed by 0.4 to 0.6 J/m², and leave those figures nearly as they are. Only 16 of the listed crystals were compared, so the rest are unchecked, as are films of Sb, Bi and compounds.", "properties": {"work of adhesion": {"bar": "missed, with an error in a change of 0.73 J/m² where at most 0.45 was allowed, and 73% of signs right where 80% were needed", "least_change_taken_as_resolved": "0.8 J/m²"}}, "failed": {"a work of adhesion's change between two substrates": "an error in a change of 0.68 J/m², against a bar of 0.45 and 0.60 for predicting no change"}}, "warnings": ["There is no Hubbard U, and no spin unless the metal is a magnet, so electrons that pass to the oxide's cations are poorly described."], "work_of_adhesion_J_per_m2": 1.24, "work_to_part_J_per_m2": 1.24, "work_to_part_before_sides_relax_J_per_m2": 1.51, "work_to_part_by_PET_MAD_J_per_m2": 0.79, "given_back_as_sides_relax_J_per_m2": {"film": 0.21, "ceramic": 0.06}, "contact_angle_degrees": 114, "metal_surface_energy_J_per_m2": 2.1, "ceramic_surface_energy_mean_of_both_faces_J_per_m2": 0.91, "first_layer_above_highest_ceramic_atom_angstrom": 2.38, "first_layer_to_nearest_ceramic_atom": {"Pd–O": {"least_angstrom": 2.2, "mean_angstrom": 2.85, "film_atoms": 10, "film_atoms_near_the_least": 4, "near_means_within_angstrom": 0.35}, "Pd–Sr": {"least_angstrom": 2.92, "mean_angstrom": 3.08, "film_atoms": 10, "film_atoms_near_the_least": 8, "near_means_within_angstrom": 0.35}, "Pd–Ti": {"least_angstrom": 4.19, "mean_angstrom": 4.64, "film_atoms": 10, "film_atoms_near_the_least": 4, "near_means_within_angstrom": 0.35}}, "in_the_top_angstrom_of_a_cell_of_the_bare_face": "1 O and 1 Sr", "area_angstrom2": 75.1, "film_principal_strains": [-0.0043, -0.0043], "angle_as_laid_between_film_shortest_in_plane_bond_and_face_shortest_repeat_degrees": 8.1, "k_mesh": [3, 3, 1], "electron_barrier_with_HSE06_edges_eV": 1.29, "ceramic_HSE06_gap_on_its_mesh_eV": 3.54, "barrier_range_over_the_middle_atoms_eV": 0.51, "barrier_definition": "The bulk's HSE06 conduction edge, lined up on the electrostatic potential at the slab's middle atoms, less the slab's r²SCAN+rVV10 Fermi level. The range is the span of those atoms' line-ups. That span is between single sites of a thin, relaxed slab, and isn't the mean's error. In 173 test designs the innermost atoms alone moved the mean by at most about 0.25 eV.", "bulk_HSE06_and_r2SCAN_edges_seconds_on_16_CPUs": 85, "crystals": ["Sr₂TiO₄ is indexed in I4/mmm, with a = 3.875 Å, c = 12.558 Å, as DFT relaxed it. It started from the Crystallography Open Database's entry 1517788, which PET-MAD relaxed first."], "structure_relaxed_by_PET_MAD": {"cell_angstrom": [[3.875, 7.75, 0.0], [-7.75, 3.875, 0.0], [0.0, 0.0, 29.656]], "elements": ["O", "O", "O", "O", "O", "Sr", "Sr", "Sr", "Sr", "Sr", "Ti", "Ti", "Ti", "Ti", "Ti", "O", "O", "O", "O", "O", "O", "O", "O", "O", "O", "Sr", "Sr", "Sr", "Sr", "Sr", "O", "O", "O", "O", "O", "O", "O", "O", "O", "O", "Sr", "Sr", "Sr", "Sr", "Sr", "Ti", "Ti", "Ti", "Ti", "Ti", "O", "O", "O", "O", "O", "O", "O", "O", "O", "O", "Sr", "Sr", "Sr", "Sr", "Sr", "O", "O", "O", "O", "O", "Pd", "Pd", "Pd", "Pd", "Pd", "Pd", "Pd", "Pd", "Pd", "Pd", "Pd", "Pd", "Pd", "Pd", "Pd", "Pd", "Pd", "Pd", "Pd", "Pd", "Pd", "Pd", "Pd", "Pd", "Pd", "Pd", "Pd", "Pd", "Pd", "Pd", "Pd", "Pd", "Pd", "Pd", "Pd", "Pd", "Pd", "Pd", "Pd", "Pd"], "positions_angstrom": [[-3.874, 3.878, 5.5], [-3.874, 7.753, 5.5], [0.001, 0.003, 5.5], [0.001, 3.878, 5.5], [0.001, 7.753, 5.5], [-1.941, 5.809, 5.659], [-1.941, 9.684, 5.659], [-5.816, 5.809, 5.659], [1.934, 5.809, 5.659], [-1.941, 1.934, 5.659], [-3.876, 3.873, 7.447], [-3.876, 7.748, 7.447], [-3.876, 11.623, 7.447], [-0.001, 3.873, 7.447], [-0.001, 7.748, 7.447], [-1.939, 3.872, 7.456], [-1.939, 7.747, 7.456], [-5.814, 3.872, 7.456], [1.936, 3.872, 7.456], [1.936, 7.747, 7.456], [-3.879, 5.811, 7.457], [-3.879, 9.686, 7.457], [-0.004, 1.936, 7.457], [-0.004, 5.811, 7.457], [-0.004, 9.686, 7.457], [-1.938, 5.812, 9.307], [-1.938, 9.687, 9.307], [-5.812, 5.812, 9.307], [1.938, 5.812, 9.307], [-1.938, 1.938, 9.307], [-3.875, 3.875, 9.466], [-3.875, 7.75, 9.466], [0.0, 0.0, 9.466], [0.0, 3.875, 9.466], [0.0, 7.75, 9.466], [-1.954, 5.816, 11.808], [-1.935, 9.684, 11.764], [-5.791, 5.802, 11.808], [1.946, 5.829, 11.808], [-1.941, 1.915, 11.807], [-3.905, 3.852, 11.956], [-3.848, 7.768, 11.956], [0.016, -0.03, 11.957], [-0.005, 3.872, 11.945], [-0.021, 7.777, 11.956], [-1.935, 5.815, 13.779], [-1.942, 9.683, 13.866], [-5.824, 5.802, 13.778], [1.94, 5.801, 13.778], [-1.948, 1.942, 13.782], [-3.874, 5.809, 13.854], [-3.886, 9.686, 13.791], [-0.003, 1.93, 13.754], [0.005, 5.814, 13.754], [0.013, 9.682, 13.79], [-1.941, 3.876, 13.753], [-1.939, 7.735, 13.792], [-5.81, 3.885, 13.793], [1.943, 3.868, 13.752], [1.939, 7.747, 13.854], [-3.878, 3.904, 15.644], [-3.884, 7.712, 15.643], [-0.035, -0.006, 15.645], [-0.003, 3.872, 15.541], [0.03, 7.741, 15.642], [-1.851, 5.787, 15.792], [-1.936, 9.688, 15.704], [-5.896, 5.836, 15.793], [1.916, 5.725, 15.792], [-1.917, 2.022, 15.79], [-0.84, 8.13, 18.444], [-1.312, 5.467, 17.88], [-1.599, 2.57, 17.881], [1.92, 7.752, 18.371], [-3.515, 8.58, 18.445], [-3.883, 5.816, 18.37], [-4.263, 3.056, 18.45], [1.582, 5.181, 17.881], [-6.454, 6.163, 17.883], [-3.067, 11.258, 18.452], [0.812, 9.278, 20.288], [0.331, 6.477, 20.191], [-0.013, 3.879, 19.846], [-0.37, 1.28, 20.193], [-1.956, 9.691, 20.346], [-2.368, 6.924, 20.288], [-2.612, 4.229, 20.192], [-4.725, 10.104, 20.288], [-5.165, 7.403, 20.192], [-5.415, 4.711, 20.288], [-0.795, 8.142, 22.21], [-1.182, 5.429, 22.21], [-1.57, 2.717, 22.21], [1.918, 7.754, 22.21], [-3.507, 8.529, 22.21], [-3.895, 5.817, 22.21], [-4.282, 3.104, 22.21], [1.53, 5.042, 22.21], [-6.607, 6.204, 22.21], [-3.12, 11.242, 22.21], [0.755, 9.304, 24.156], [0.368, 6.592, 24.156], [-0.02, 3.879, 24.156], [-0.407, 1.167, 24.156], [-1.957, 9.692, 24.156], [-2.345, 6.979, 24.156], [-2.732, 4.267, 24.156], [-4.67, 10.079, 24.156], [-5.057, 7.367, 24.156], [-5.445, 4.654, 24.156]]}, "structure_relaxed_by_DFT": {"cell_angstrom": [[3.875, 7.75, 0.0], [-7.75, 3.875, 0.0], [0.0, 0.0, 29.656]], "elements": ["O", "O", "O", "O", "O", "Sr", "Sr", "Sr", "Sr", "Sr", "Ti", "Ti", "Ti", "Ti", "Ti", "O", "O", "O", "O", "O", "O", "O", "O", "O", "O", "Sr", "Sr", "Sr", "Sr", "Sr", "O", "O", "O", "O", "O", "O", "O", "O", "O", "O", "Sr", "Sr", "Sr", "Sr", "Sr", "Ti", "Ti", "Ti", "Ti", "Ti", "O", "O", "O", "O", "O", "O", "O", "O", "O", "O", "Sr", "Sr", "Sr", "Sr", "Sr", "O", "O", "O", "O", "O", "Pd", "Pd", "Pd", "Pd", "Pd", "Pd", "Pd", "Pd", "Pd", "Pd", "Pd", "Pd", "Pd", "Pd", "Pd", "Pd", "Pd", "Pd", "Pd", "Pd", "Pd", "Pd", "Pd", "Pd", "Pd", "Pd", "Pd", "Pd", "Pd", "Pd", "Pd", "Pd", "Pd", "Pd", "Pd", "Pd", "Pd", "Pd", "Pd", "Pd"], "positions_angstrom": [[-3.874, 3.878, 5.5], [-3.874, 7.753, 5.5], [0.001, 0.003, 5.5], [0.001, 3.878, 5.5], [0.001, 7.753, 5.5], [-1.941, 5.809, 5.659], [-1.941, 9.684, 5.659], [-5.816, 5.809, 5.659], [1.934, 5.809, 5.659], [-1.941, 1.934, 5.659], [-3.876, 3.873, 7.447], [-3.876, 7.748, 7.447], [-3.876, 11.623, 7.447], [-0.001, 3.873, 7.447], [-0.001, 7.748, 7.447], [-1.939, 3.872, 7.456], [-1.939, 7.747, 7.456], [-5.814, 3.872, 7.456], [1.936, 3.872, 7.456], [1.936, 7.747, 7.456], [-3.879, 5.811, 7.457], [-3.879, 9.686, 7.457], [-0.004, 1.936, 7.457], [-0.004, 5.811, 7.457], [-0.004, 9.686, 7.457], [-1.938, 5.812, 9.307], [-1.938, 9.687, 9.307], [-5.812, 5.812, 9.307], [1.938, 5.812, 9.307], [-1.938, 1.938, 9.307], [-3.875, 3.875, 9.466], [-3.875, 7.75, 9.466], [0.0, 0.0, 9.466], [0.0, 3.875, 9.466], [0.0, 7.75, 9.466], [-1.96, 5.812, 11.783], [-1.94, 9.689, 11.747], [-5.796, 5.815, 11.784], [1.933, 5.833, 11.784], [-1.938, 1.919, 11.783], [-3.902, 3.861, 11.926], [-3.853, 7.766, 11.926], [0.014, -0.024, 11.926], [-0.002, 3.875, 11.916], [-0.017, 7.775, 11.926], [-1.933, 5.819, 13.738], [-1.94, 9.688, 13.814], [-5.822, 5.808, 13.74], [1.94, 5.806, 13.739], [-1.946, 1.946, 13.738], [-3.878, 5.814, 13.821], [-3.891, 9.692, 13.756], [-0.005, 1.935, 13.735], [-0.002, 5.817, 13.734], [0.01, 9.685, 13.755], [-1.944, 3.878, 13.735], [-1.944, 7.738, 13.755], [-5.812, 3.889, 13.756], [1.938, 3.874, 13.735], [1.934, 7.751, 13.821], [-3.87, 3.897, 15.599], [-3.885, 7.731, 15.6], [-0.024, 0.009, 15.599], [-0.004, 3.876, 15.512], [0.018, 7.744, 15.6], [-1.866, 5.793, 15.77], [-1.939, 9.688, 15.659], [-5.893, 5.835, 15.77], [1.912, 5.738, 15.77], [-1.92, 2.015, 15.77], [-0.81, 8.162, 18.367], [-1.28, 5.505, 17.87], [-1.639, 2.61, 17.87], [1.925, 7.754, 18.295], [-3.479, 8.55, 18.37], [-3.887, 5.816, 18.295], [-4.298, 3.081, 18.368], [1.616, 5.149, 17.87], [-6.491, 6.124, 17.871], [-3.092, 11.218, 18.37], [0.816, 9.299, 20.197], [0.343, 6.489, 20.118], [-0.013, 3.878, 19.803], [-0.369, 1.268, 20.118], [-1.95, 9.691, 20.267], [-2.342, 6.924, 20.197], [-2.624, 4.234, 20.118], [-4.718, 10.082, 20.197], [-5.153, 7.397, 20.119], [-5.434, 4.708, 20.197], [-0.788, 8.141, 22.104], [-1.176, 5.428, 22.104], [-1.564, 2.716, 22.104], [1.924, 7.753, 22.104], [-3.501, 8.528, 22.104], [-3.888, 5.816, 22.104], [-4.276, 3.103, 22.104], [1.536, 5.041, 22.104], [-6.601, 6.203, 22.104], [-3.114, 11.241, 22.104], [0.762, 9.303, 24.049], [0.374, 6.591, 24.049], [-0.014, 3.878, 24.049], [-0.401, 1.166, 24.049], [-1.951, 9.691, 24.049], [-2.338, 6.978, 24.049], [-2.726, 4.266, 24.049], [-4.664, 10.078, 24.049], [-5.051, 7.366, 24.049], [-5.438, 4.653, 24.049]]}, "run_times": ["search of a film's placings with PET-MAD (110 atoms): 86 s on 16 vCPUs (AMD EPYC).", "r²SCAN+rVV10 relaxation of a slab, 5 runs (40 to 110 atoms): 64 to 363 s each on 16 vCPUs (AMD EPYC).", "r²SCAN+rVV10 levels of a slab (110 atoms): 87 s on 16 vCPUs (AMD EPYC)."]}